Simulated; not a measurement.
{"material": "Sn(100) on Pd₂Si(10−11) (Fe₂P structure)", "family": "metal films on silicides and a germanide", "design": {"metal": "Sn(100)", "substrate": "Pd2Si(10-11)"}, "interface": "Sn(100) on Pd₂Si(10−11) (Fe₂P structure)", "metal_structure": "β-tin", "model": "A clean film on a clean face, at 0 K. It is strained to a common cell with at least six of its atoms to a layer, and never to a smaller one or a multiple of that, even where the two lattices match, so it usually meets the face at many different sites. The work of adhesion is the work to part them, or twice the metal's surface energy if that is less. The contact angle follows from it by the Young–Dupré equation.", "method": "r²SCAN+rVV10 with PAW at 450 eV, in the DFT code. The learned potential PET-MAD searched for the face's reconstruction and the film's placing, and DFT relaxed the lowest that it found, with the ceramic's lower half held and the film's outer layers rigid. There is no dipole correction. Each material's crystal and surface energy, and an insulator's band edges, were calculated once beforehand, and aren't among this design's timed runs.", "check_against_measurements": {"summary": "No measurement of wetting was found for these crystals, so the values are unchecked. On insulating oxides and halides, the same method's changes were 0.73 J/m² off, against 0.84 for predicting none.", "properties": {}}, "caution": "Some of these results are doubtful; see the notes after them.", "work_of_adhesion_J_per_m2": 1.19, "work_to_part_J_per_m2": 1.85, "work_to_part_before_sides_relax_J_per_m2": 2.16, "work_to_part_by_PET_MAD_J_per_m2": 1.47, "given_back_as_sides_relax_J_per_m2": {"film": 0.15, "ceramic": 0.15}, "contact_angle_degrees": 0, "metal_surface_energy_J_per_m2": 0.59, "ceramic_surface_energy_mean_of_both_faces_J_per_m2": 1.93, "first_layer_above_highest_ceramic_atom_angstrom": 1.7, "first_layer_to_nearest_ceramic_atom": {"Sn–Pd": {"least_angstrom": 2.64, "mean_angstrom": 2.82, "film_atoms": 14, "film_atoms_near_the_least": 13, "near_means_within_angstrom": 0.35}, "Sn–Si": {"least_angstrom": 2.74, "mean_angstrom": 3.19, "film_atoms": 14, "film_atoms_near_the_least": 6, "near_means_within_angstrom": 0.35}}, "in_the_top_angstrom_of_a_cell_of_the_bare_face": "2 Pd and 2 Si", "area_angstrom2": 127.7, "film_principal_strains": [0.0189, -0.0329], "angle_as_laid_between_film_shortest_in_plane_bond_and_face_shortest_repeat_degrees": 13.8, "k_mesh": [4, 2, 1], "crystals": ["Pd₂Si is indexed in P-62m, with a = 6.460 Å, c = 3.479 Å, as DFT relaxed it. It started from the Crystallography Open Database's entry 9017376, which PET-MAD relaxed first."], "structure_relaxed_by_PET_MAD": {"cell_angstrom": [[2.844, 5.801, 0.0], [-19.168, 5.801, 0.0], [0.0, 0.0, 30.156]], "elements": ["Pd", "Pd", "Pd", "Pd", "Pd", "Pd", "Pd", "Pd", "Pd", "Si", "Si", "Si", "Pd", "Pd", "Pd", "Si", "Si", "Si", "Si", "Si", "Si", "Pd", "Pd", "Pd", "Pd", "Pd", "Pd", "Pd", "Pd", "Pd", "Pd", "Pd", "Pd", "Pd", "Pd", "Pd", "Si", "Si", "Si", "Pd", "Pd", "Pd", "Si", "Si", "Si", "Si", "Si", "Si", "Pd", "Pd", "Pd", "Pd", "Pd", "Pd", "Pd", "Pd", "Pd", "Pd", "Pd", "Pd", "Pd", "Pd", "Pd", "Si", "Si", "Si", "Pd", "Pd", "Pd", "Si", "Si", "Si", "Si", "Si", "Si", "Pd", "Pd", "Pd", "Pd", "Pd", "Pd", "Sn", "Sn", "Sn", "Sn", "Sn", "Sn", "Sn", "Sn", "Sn", "Sn", "Sn", "Sn", "Sn", "Sn", "Sn", "Sn", "Sn", "Sn", "Sn", "Sn", "Sn", "Sn", "Sn", "Sn", "Sn", "Sn", "Sn", "Sn", "Sn", "Sn", "Sn", "Sn", "Sn", "Sn", "Sn", "Sn", "Sn", "Sn", "Sn", "Sn", "Sn", "Sn", "Sn", "Sn", "Sn", "Sn", "Sn", "Sn", "Sn", "Sn", "Sn", "Sn", "Sn", "Sn", "Sn", "Sn"], "positions_angstrom": [[-0.403, 5.443, 5.5], [-7.74, 5.443, 5.5], [-15.077, 5.443, 5.5], [-2.739, 7.077, 5.825], [-10.076, 7.077, 5.825], [-17.414, 7.077, 5.825], [-1.003, 1.415, 6.166], [-5.497, 7.215, 6.166], [-12.834, 7.215, 6.166], [0.307, 3.374, 6.376], [-7.03, 3.374, 6.376], [-11.523, 9.175, 6.376], [-2.171, 3.888, 6.878], [-9.508, 3.888, 6.878], [-14.001, 9.688, 6.878], [-3.288, 1.673, 6.707], [-7.781, 7.474, 6.707], [-15.118, 7.474, 6.707], [-4.084, 5.615, 7.255], [-11.421, 5.615, 7.255], [-15.914, 11.415, 7.255], [-4.877, 3.381, 7.457], [-9.37, 9.181, 7.457], [-16.708, 9.181, 7.457], [0.723, 5.467, 8.05], [-6.614, 5.467, 8.05], [-13.951, 5.467, 8.05], [-1.99, 6.292, 8.306], [-9.328, 6.292, 8.306], [-16.665, 6.292, 8.306], [0.163, 2.124, 8.591], [-4.33, 7.925, 8.591], [-11.667, 7.925, 8.591], [-2.618, 2.236, 9.062], [-7.111, 8.036, 9.062], [-14.448, 8.036, 9.062], [-1.279, 4.225, 9.264], [-8.616, 4.225, 9.264], [-13.11, 10.025, 9.264], [-3.859, 4.714, 9.733], [-11.208, 4.696, 9.739], [-15.684, 10.506, 9.726], [-4.952, 2.464, 9.757], [-9.439, 8.246, 9.804], [-16.779, 8.246, 9.757], [-1.285, 0.626, 10.248], [-5.751, 6.415, 10.224], [-13.108, 6.396, 10.226], [0.783, 4.149, 10.512], [-6.585, 4.148, 10.535], [-11.081, 9.869, 10.502], [-1.001, 6.24, 10.97], [-8.27, 6.378, 10.99], [-15.679, 6.226, 10.982], [-3.66, 7.101, 11.212], [-11.029, 7.059, 11.26], [-18.372, 7.099, 11.199], [-1.503, 2.828, 11.718], [-8.831, 2.762, 11.696], [-13.371, 8.558, 11.754], [-4.268, 3.072, 12.064], [-8.766, 8.965, 12.21], [-16.119, 8.877, 12.068], [-2.889, 5.011, 12.194], [-10.046, 4.966, 11.993], [-14.742, 10.8, 12.142], [1.852, 5.629, 12.873], [-5.444, 5.575, 12.773], [-13.118, 5.614, 12.642], [0.782, 3.274, 12.762], [-6.577, 3.171, 12.813], [-11.156, 8.979, 12.838], [-2.941, 1.37, 13.128], [-7.311, 7.2, 13.198], [-14.92, 7.118, 13.195], [-0.795, 4.87, 13.55], [-8.081, 4.887, 13.409], [-15.644, 4.792, 13.654], [-2.664, 6.981, 13.832], [-9.958, 6.972, 13.832], [-17.445, 7.014, 13.795], [-17.09, 13.758, 14.884], [-13.769, 14.282, 15.881], [-20.191, 14.104, 15.651], [-23.37, 14.142, 15.668], [-23.504, 19.909, 15.703], [-27.087, 19.81, 16.052], [-29.933, 19.922, 15.257], [-18.668, 16.727, 15.783], [-15.338, 16.77, 15.689], [-21.802, 16.874, 15.472], [-24.952, 17.245, 15.933], [-27.794, 16.462, 14.678], [-30.48, 16.936, 15.931], [-33.989, 16.838, 15.767], [-15.804, 16.95, 18.739], [-15.508, 11.19, 18.756], [-18.963, 16.942, 18.762], [-22.076, 16.974, 18.716], [-25.309, 16.916, 18.835], [-28.363, 17.002, 18.793], [-31.554, 16.94, 18.8], [-16.568, 14.033, 18.75], [-32.514, 19.801, 18.78], [-19.681, 13.968, 18.688], [-22.797, 14.027, 18.726], [-23.101, 19.801, 18.758], [-26.152, 19.832, 18.857], [-29.428, 19.823, 18.75], [-17.245, 14.043, 21.723], [-14.1, 14.043, 21.723], [-20.389, 14.043, 21.723], [-23.534, 14.043, 21.723], [-23.834, 19.844, 21.723], [-26.979, 19.844, 21.723], [-30.124, 19.844, 21.723], [-18.181, 16.943, 21.723], [-15.037, 16.943, 21.723], [-21.326, 16.943, 21.723], [-24.47, 16.943, 21.723], [-27.615, 16.943, 21.723], [-30.76, 16.943, 21.723], [-33.904, 16.943, 21.723], [-15.823, 16.943, 24.656], [-15.522, 11.143, 24.656], [-18.967, 16.943, 24.656], [-22.112, 16.943, 24.656], [-25.256, 16.943, 24.656], [-28.401, 16.943, 24.656], [-31.546, 16.943, 24.656], [-16.459, 14.043, 24.656], [-32.482, 19.844, 24.656], [-19.603, 14.043, 24.656], [-22.748, 14.043, 24.656], [-23.048, 19.844, 24.656], [-26.193, 19.844, 24.656], [-29.338, 19.844, 24.656]]}, "structure_relaxed_by_DFT": {"cell_angstrom": [[2.844, 5.801, 0.0], [-19.168, 5.801, 0.0], [0.0, 0.0, 30.156]], "elements": ["Pd", "Pd", "Pd", "Pd", "Pd", "Pd", "Pd", "Pd", "Pd", "Si", "Si", "Si", "Pd", "Pd", "Pd", "Si", "Si", "Si", "Si", "Si", "Si", "Pd", "Pd", "Pd", "Pd", "Pd", "Pd", "Pd", "Pd", "Pd", "Pd", "Pd", "Pd", "Pd", "Pd", "Pd", "Si", "Si", "Si", "Pd", "Pd", "Pd", "Si", "Si", "Si", "Si", "Si", "Si", "Pd", "Pd", "Pd", "Pd", "Pd", "Pd", "Pd", "Pd", "Pd", "Pd", "Pd", "Pd", "Pd", "Pd", "Pd", "Si", "Si", "Si", "Pd", "Pd", "Pd", "Si", "Si", "Si", "Si", "Si", "Si", "Pd", "Pd", "Pd", "Pd", "Pd", "Pd", "Sn", "Sn", "Sn", "Sn", "Sn", "Sn", "Sn", "Sn", "Sn", "Sn", "Sn", "Sn", "Sn", "Sn", "Sn", "Sn", "Sn", "Sn", "Sn", "Sn", "Sn", "Sn", "Sn", "Sn", "Sn", "Sn", "Sn", "Sn", "Sn", "Sn", "Sn", "Sn", "Sn", "Sn", "Sn", "Sn", "Sn", "Sn", "Sn", "Sn", "Sn", "Sn", "Sn", "Sn", "Sn", "Sn", "Sn", "Sn", "Sn", "Sn", "Sn", "Sn", "Sn", "Sn", "Sn", "Sn"], "positions_angstrom": [[-0.403, 5.443, 5.5], [-7.74, 5.443, 5.5], [-15.077, 5.443, 5.5], [-2.739, 7.077, 5.825], [-10.076, 7.077, 5.825], [-17.414, 7.077, 5.825], [-1.003, 1.415, 6.166], [-5.497, 7.215, 6.166], [-12.834, 7.215, 6.166], [0.307, 3.374, 6.376], [-7.03, 3.374, 6.376], [-11.523, 9.175, 6.376], [-2.171, 3.888, 6.878], [-9.508, 3.888, 6.878], [-14.001, 9.688, 6.878], [-3.288, 1.673, 6.707], [-7.781, 7.474, 6.707], [-15.118, 7.474, 6.707], [-4.084, 5.615, 7.255], [-11.421, 5.615, 7.255], [-15.914, 11.415, 7.255], [-4.877, 3.381, 7.457], [-9.37, 9.181, 7.457], [-16.708, 9.181, 7.457], [0.723, 5.467, 8.05], [-6.614, 5.467, 8.05], [-13.951, 5.467, 8.05], [-1.99, 6.292, 8.306], [-9.328, 6.292, 8.306], [-16.665, 6.292, 8.306], [0.163, 2.124, 8.591], [-4.33, 7.925, 8.591], [-11.667, 7.925, 8.591], [-2.618, 2.236, 9.062], [-7.111, 8.036, 9.062], [-14.448, 8.036, 9.062], [-1.279, 4.225, 9.264], [-8.616, 4.225, 9.264], [-13.11, 10.025, 9.264], [-3.844, 4.72, 9.738], [-11.233, 4.71, 9.724], [-15.664, 10.507, 9.726], [-4.938, 2.456, 9.748], [-9.449, 8.252, 9.756], [-16.775, 8.249, 9.742], [-1.274, 0.625, 10.235], [-5.726, 6.414, 10.204], [-13.118, 6.404, 10.214], [0.8, 4.152, 10.483], [-6.555, 4.134, 10.475], [-11.083, 9.884, 10.484], [-1.006, 6.24, 10.951], [-8.285, 6.34, 10.932], [-15.71, 6.231, 10.964], [-3.643, 7.109, 11.229], [-11.036, 7.075, 11.219], [-18.379, 7.106, 11.195], [-1.491, 2.941, 11.65], [-8.829, 2.796, 11.64], [-13.381, 8.604, 11.719], [-4.258, 3.076, 12.057], [-8.784, 8.924, 12.139], [-16.153, 8.886, 12.05], [-2.889, 5.03, 12.204], [-10.097, 4.973, 11.946], [-14.763, 10.803, 12.16], [1.81, 5.62, 12.778], [-5.505, 5.565, 12.657], [-13.116, 5.636, 12.596], [0.714, 3.264, 12.754], [-6.605, 3.209, 12.768], [-11.19, 8.978, 12.81], [-2.875, 1.417, 13.078], [-7.305, 7.215, 13.129], [-14.91, 7.157, 13.162], [-0.792, 4.925, 13.582], [-8.134, 4.918, 13.358], [-15.621, 4.827, 13.638], [-2.669, 7.043, 13.848], [-10.074, 6.933, 13.768], [-17.469, 7.036, 13.777], [-17.003, 13.876, 15.108], [-13.732, 14.332, 15.784], [-20.158, 14.284, 15.492], [-23.321, 14.418, 15.611], [-23.42, 19.817, 15.722], [-27.0, 19.838, 15.998], [-29.845, 19.934, 15.214], [-18.612, 16.849, 15.786], [-15.232, 16.827, 15.599], [-21.697, 17.112, 15.371], [-24.995, 17.325, 15.852], [-27.761, 16.288, 14.569], [-30.35, 16.947, 15.859], [-33.874, 16.852, 15.72], [-15.877, 16.951, 18.593], [-15.585, 11.19, 18.602], [-19.061, 16.966, 18.648], [-22.13, 16.99, 18.575], [-25.4, 16.944, 18.682], [-28.424, 17.008, 18.603], [-31.635, 16.927, 18.599], [-16.549, 14.061, 18.303], [-32.473, 19.818, 18.646], [-19.648, 14.002, 18.473], [-22.754, 14.074, 18.568], [-23.029, 19.832, 18.65], [-26.114, 19.871, 18.734], [-29.401, 19.839, 18.541], [-17.251, 14.047, 21.559], [-14.107, 14.047, 21.559], [-20.396, 14.047, 21.559], [-23.541, 14.047, 21.559], [-23.841, 19.848, 21.559], [-26.986, 19.848, 21.559], [-30.13, 19.848, 21.559], [-18.188, 16.948, 21.559], [-15.043, 16.948, 21.559], [-21.332, 16.948, 21.559], [-24.477, 16.948, 21.559], [-27.622, 16.948, 21.559], [-30.766, 16.948, 21.559], [-33.911, 16.948, 21.559], [-15.83, 16.948, 24.492], [-15.529, 11.147, 24.492], [-18.974, 16.948, 24.492], [-22.119, 16.948, 24.492], [-25.263, 16.948, 24.492], [-28.408, 16.948, 24.492], [-31.552, 16.948, 24.492], [-16.465, 14.048, 24.492], [-32.489, 19.848, 24.492], [-19.61, 14.048, 24.492], [-22.754, 14.048, 24.492], [-23.055, 19.848, 24.492], [-26.2, 19.848, 24.492], [-29.344, 19.848, 24.492]]}, "work_of_adhesion_is_capped": "The calculated work to part is larger than the metal's own work of cohesion, so the work of adhesion is the latter. The work to part is the interface's, and a margin of under about 0.1 J/m² doesn't settle which would break first.", "notes_on_the_results": {"warnings": ["The first layer has been pulled out of shape. For 1 of its 14 Sn, the nearest atom of the film's other layers is 4.15 Å away, against 3.04 Å as it was laid. Parting the film just behind that layer wasn't calculated.", "The ceramic's top, from which the height is taken, is at its highest Pd, and 0.20 Å above the bare face's. Of the atoms in its outer 1 Å, 6 of 8 Pd have risen by 0.12 to 0.32 Å. The rest have kept their heights within 0.1 Å."]}, "run_times": ["search of a film's placings with PET-MAD (137 atoms): 180 s on 16 vCPUs (AMD EPYC).", "r²SCAN+rVV10 relaxation of a slab, 5 runs (56 to 137 atoms): 64 to 830 s each on 16 vCPUs (AMD EPYC)."]}